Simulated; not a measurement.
{"material": "amorphous Al₃₆Zr₃₁Hf₂₂La₁₁ oxynitride with 7% N", "family": "amorphous high-κ oxides", "design": {"base": "Al", "second": "Hf", "second_percent": 22, "third": "La", "third_percent": 11, "fourth": "Zr", "fourth_percent": 31, "nitrogen": 7}, "nominal_atomic_percent": {"Al": 13.31, "Hf": 8.13, "La": 4.07, "N": 4.41, "O": 58.62, "Zr": 11.46}, "method": "One cell of this glass, which learned potentials quenched from the melt and DFT then relaxed. One cell's values scatter about the glass's. Springs kept the hot anions from pairing. So fast a quench leaves more disorder than a real glass has, and the composition may really crystallise or unmix. VASP then calculated the cells in r²SCAN+rVV10 at one k-point, without spin. A cell counts as relaxed if no force is over 0.15 eV/Å. A learned potential proposes how the ions follow a strain or a field, and directions in which it slides are pinned. That can leave one cell's modulus a fifth too high. The moduli are Voigt's averages, an upper bound. Neighbours are counted within 1.32 times the cation's usual distance to its three nearest anions, and their means are over the cations. The mean bond length averages each kind of bond's median. The formation energy is from the elements' crystals and molecules, whose runs had their own cutoff and k-meshes, with no correction. The electrons' responses are plain r²SCAN's. The spectrum is of independent electrons on a finer mesh, with the empty bands raised by HSE06's shift. Tauc's line is fitted where α is 30,000 to 200,000 per cm, and no gap is given where it ends well below the cells' lowest transitions. The index is at 633 nm, from ε∞ in a finite field, with that spectrum's dispersion.", "check_against_measurements": {"summary": "Against measurements on dense films and bulk glasses of oxides and oxynitrides, this method's mean error, and its root-mean-square error in a change, were: density 1% low and 5% (45 cases); Young's modulus 18% low and 21% (29 cases); index 1% high and 3% (34 cases); dielectric constant κ 3% low and 37% (76 cases); Tauc gap 13% low and 23% (31 cases, and 1 with no value). Over amorphous materials of all sorts, they were 1% high and 2% for 50 bond lengths, and 1% high and 13% for 53 coordination numbers. No formation energy or thermal conductivity was compared.", "properties": {"density": {"bar": "met", "least_change_taken_as_resolved": "12%"}, "Young's modulus": {"bar": "missed, with an error in a change of 21% (23% among films), against a bar of 11% and 64% for predicting no change", "least_change_taken_as_resolved": "26%"}, "refractive index": {"bar": "missed, with an error in a change of 4.1% among films, against a bar of 3.5% and 19% for predicting no change", "least_change_taken_as_resolved": "7%"}, "dielectric constant κ": {"bar": "missed, with an error in a change of 37% (45% among films), against a bar of 15% and 90% for predicting no change", "least_change_taken_as_resolved": "57%"}, "Tauc gap": {"bar": "missed, with an error in a change of 23%, against a bar of 9% and 39% for predicting no change", "least_change_taken_as_resolved": "26%"}, "mean bond length": {"bar": "missed, with an error in a change of 2.7% among films, against a bar of 2% and 22% for predicting no change", "least_change_taken_as_resolved": "4%"}, "mean coordination number": {"bar": "missed, with an error in a change of 13% (15% among films), against a bar of 10% and 69% for predicting no change", "least_change_taken_as_resolved": "17%"}}}, "known_limit": "In the comparison with measurements, five of nine films with much La or Zr had a calculated κ of 1.6 to 1.8 times the measured one, though two of LaLuO₃ had a third too little. So a rise in κ that comes from adding either may not be real.", "atoms_in_the_cell": {"Al": 13, "Hf": 8, "La": 4, "N": 5, "O": 58, "Zr": 12}, "density_g_per_cm3": 5.898, "youngs_modulus_gpa": 121.971, "mean_coordination": 5.73, "mean_bond_length_angstrom": 2.095, "formation_energy_ev_per_atom": -3.352, "bulk_modulus_gpa": 105.184, "shear_modulus_gpa": 46.67, "failures": [], "structure_from_the_learned_potential": {"cubic_cell_side_angstrom": 10.791, "positions_angstrom": {"Al": [[0.5, 0.928, 4.422], [10.364, 1.293, 9.609], [5.768, 6.642, 5.09], [3.08, 5.213, 5.287], [1.635, 9.944, 5.898], [1.424, 7.574, 4.235], [0.604, 9.806, 2.448], [9.419, 9.145, 10.745], [10.04, 5.678, 0.295], [5.23, 3.666, 4.252], [3.632, 7.928, 6.717], [7.707, 0.712, 0.112], [1.847, 7.257, 1.166]], "Hf": [[6.886, 1.646, 2.691], [6.236, 9.459, 8.129], [8.993, 6.875, 5.276], [3.766, 9.853, 0.655], [3.864, 7.007, 9.773], [3.786, 0.625, 8.426], [7.323, 4.91, 2.465], [2.192, 1.464, 1.352]], "La": [[4.568, 10.295, 4.286], [5.043, 3.347, 0.061], [9.656, 3.587, 5.155], [1.495, 4.218, 8.769]], "N": [[0.891, 5.736, 0.981], [10.488, 10.241, 9.733], [3.398, 3.647, 4.331], [8.586, 8.684, 4.386], [5.692, 5.475, 3.699]], "O": [[5.188, 7.987, 0.377], [5.524, 8.08, 4.143], [7.377, 10.584, 6.734], [6.243, 1.43, 0.679], [4.378, 1.211, 6.457], [0.515, 9.815, 4.316], [1.278, 8.123, 2.574], [3.399, 6.281, 1.282], [6.44, 3.361, 8.553], [6.069, 1.976, 4.57], [4.271, 6.337, 6.113], [3.861, 0.686, 2.172], [6.191, 5.417, 0.679], [2.513, 8.455, 5.418], [4.523, 9.65, 9.441], [5.863, 0.732, 8.499], [0.188, 9.905, 6.904], [2.134, 4.527, 6.594], [5.498, 3.866, 6.196], [2.924, 3.372, 1.155], [7.745, 8.329, 8.934], [2.488, 6.163, 3.916], [9.852, 9.313, 1.695], [2.796, 7.503, 8.169], [7.736, 9.736, 0.227], [0.254, 7.356, 8.823], [10.544, 2.582, 8.389], [8.625, 1.061, 1.637], [2.732, 2.351, 8.103], [8.616, 1.79, 9.834], [9.535, 0.94, 4.844], [8.235, 2.721, 6.805], [6.569, 10.47, 3.006], [8.971, 4.47, 1.06], [2.533, 10.117, 7.548], [1.795, 10.257, 1.153], [2.4, 8.295, 10.612], [0.113, 6.777, 4.987], [0.787, 2.415, 5.377], [8.301, 3.082, 3.135], [0.415, 2.124, 0.201], [5.825, 3.349, 2.383], [3.269, 0.969, 10.413], [8.582, 5.501, 3.892], [2.297, 0.548, 5.024], [0.409, 3.645, 2.898], [7.55, 5.564, 9.05], [5.554, 7.186, 8.731], [4.992, 9.023, 6.662], [10.052, 4.963, 9.451], [7.195, 7.314, 1.932], [9.17, 8.113, 6.881], [9.153, 7.252, 10.727], [6.957, 6.375, 6.327], [9.344, 5.265, 6.936], [0.56, 1.015, 2.65], [3.924, 8.854, 2.392], [4.096, 5.059, 9.196]], "Zr": [[6.97, 7.129, 10.517], [5.837, 5.231, 7.757], [9.197, 6.79, 8.347], [6.336, 1.95, 6.807], [9.137, 10.017, 5.849], [2.061, 4.702, 2.396], [8.672, 3.588, 8.577], [5.025, 7.123, 2.349], [2.713, 2.492, 5.945], [9.9, 2.691, 1.719], [1.048, 9.105, 8.709], [7.969, 9.105, 2.583]]}}, "structure_relaxed_by_dft": {"cubic_cell_side_angstrom": 10.762, "positions_angstrom": {"Al": [[0.489, 0.931, 4.411], [10.341, 1.306, 9.56], [5.77, 6.638, 5.089], [3.098, 5.199, 5.258], [1.619, 9.915, 5.881], [1.442, 7.542, 4.212], [0.581, 9.781, 2.446], [9.382, 9.115, 10.706], [10.009, 5.672, 0.297], [5.209, 3.645, 4.229], [3.603, 7.908, 6.711], [7.677, 0.698, 0.091], [1.839, 7.262, 1.16]], "Hf": [[6.841, 1.627, 2.671], [6.214, 9.403, 8.113], [8.996, 6.847, 5.252], [3.782, 9.848, 0.687], [3.865, 7.028, 9.771], [3.777, 0.602, 8.413], [7.304, 4.891, 2.448], [2.175, 1.463, 1.368]], "La": [[4.557, 10.254, 4.308], [5.034, 3.325, 0.032], [9.617, 3.555, 5.137], [1.511, 4.244, 8.754]], "N": [[0.892, 5.738, 0.969], [10.445, 10.225, 9.707], [3.367, 3.622, 4.294], [8.575, 8.654, 4.375], [5.67, 5.455, 3.705]], "O": [[5.195, 7.995, 0.406], [5.546, 8.068, 4.132], [7.336, 10.543, 6.714], [6.205, 1.395, 0.663], [4.356, 1.192, 6.45], [0.5, 9.791, 4.315], [1.264, 8.107, 2.569], [3.396, 6.276, 1.233], [6.411, 3.358, 8.538], [6.053, 1.971, 4.563], [4.27, 6.328, 6.108], [3.871, 0.701, 2.182], [6.164, 5.392, 0.667], [2.501, 8.43, 5.4], [4.496, 9.595, 9.415], [5.846, 0.719, 8.496], [0.185, 9.927, 6.899], [2.162, 4.527, 6.579], [5.448, 3.853, 6.181], [2.913, 3.369, 1.094], [7.756, 8.314, 8.903], [2.547, 6.166, 3.875], [9.813, 9.276, 1.685], [2.777, 7.459, 8.16], [7.695, 9.693, 0.226], [0.244, 7.366, 8.831], [10.511, 2.594, 8.342], [8.579, 1.034, 1.626], [2.728, 2.341, 8.105], [8.598, 1.808, 9.823], [9.494, 0.952, 4.823], [8.197, 2.708, 6.784], [6.547, 10.43, 3.019], [8.938, 4.461, 1.046], [2.54, 10.063, 7.51], [1.804, 10.237, 1.193], [2.4, 8.307, 10.592], [0.147, 6.708, 4.957], [0.789, 2.426, 5.346], [8.275, 3.062, 3.104], [0.425, 2.121, 0.18], [5.795, 3.341, 2.371], [3.238, 0.94, 10.391], [8.554, 5.474, 3.882], [2.281, 0.553, 5.01], [0.451, 3.602, 2.836], [7.527, 5.547, 9.026], [5.557, 7.198, 8.714], [4.968, 8.996, 6.643], [10.03, 4.97, 9.428], [7.187, 7.247, 1.942], [9.19, 8.093, 6.84], [9.121, 7.233, 10.704], [6.953, 6.369, 6.329], [9.326, 5.238, 6.915], [0.518, 1.002, 2.635], [3.88, 8.819, 2.415], [4.097, 5.07, 9.167]], "Zr": [[6.961, 7.094, 10.503], [5.796, 5.225, 7.736], [9.172, 6.781, 8.321], [6.314, 1.931, 6.797], [9.11, 9.993, 5.845], [2.076, 4.688, 2.365], [8.647, 3.602, 8.543], [4.997, 7.098, 2.359], [2.705, 2.485, 5.94], [9.855, 2.665, 1.685], [1.057, 9.1, 8.708], [7.933, 9.059, 2.58]]}}, "run_times": ["melt and quench on the learned potential PET-MAD-S 1.6 (with VASP's single points, to correct its pressure), 6 runs (95 to 100 atoms): 4,884 to 5,285 s each on 4 vCPUs (AMD EPYC).", "r²SCAN+rVV10 relaxation in VASP, 6 runs (95 to 100 atoms): 463 to 1,939 s each on 16 vCPUs (AMD EPYC).", "r²SCAN response to a field in VASP, 4 runs (95 to 100 atoms): 1,751 to 2,971 s each on 16 vCPUs (AMD EPYC, Intel Xeon).", "r²SCAN+rVV10 force constants in VASP, 4 runs (95 to 100 atoms): 707 to 974 s each on 16 vCPUs (AMD EPYC, Intel Xeon).", "r²SCAN+rVV10 elastic constants in VASP, 6 runs (95 to 100 atoms): 811 to 1,879 s each on 16 vCPUs (AMD EPYC).", "HSE06 levels in VASP, 4 runs (95 to 100 atoms): 346 to 473 s each on 16 vCPUs (AMD EPYC).", "r²SCAN optical spectrum in VASP, 4 runs (95 to 100 atoms): 646 to 801 s each on 16 vCPUs (AMD EPYC, Intel Xeon)."]}